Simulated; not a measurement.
{"formula": "Ho2Al3Ge4", "space_group": "Cmce", "property": "relaxed structure and formation energy", "method": {"name": "r²SCAN", "program": "our DFT code", "known_error": "On compounds of trivalent lanthanides with 4f in the core in our tests, it missed measured volumes by 1.5% and five formation enthalpies by 0.1 eV per atom on average. Its competing phases and elements may have used one too. Put on one zero, their energies agreed within 0.13 meV per atom in nine of ten, but about one magnetic run in fifty ended in another state."}, "notes": ["A learned potential took the relaxation's first steps, and DFT finished it. No distortion of lower symmetry was looked for, except any that an order of spins or orbitals brings, so the crystal may be unstable against one.", "The hull is built from a list of measured and predicted phases of these elements, in the same method. Most of those were relaxed by a learned potential and then loosely by DFT, which in a few left the potential's cell as it was.", "The states at the Fermi level are averaged over about 0.1 eV.", "A label such as Al1 counts that element's sites, in the structure's order.", "The formation energy is relative to hcp Ho (taken without spin, though weak 5d moments would lower it by about 20 meV per atom), fcc Al and diamond Ge.", "Our list of phases has no other structure of this formula, so none was compared.", "Ho is calculated as trivalent, with its 4f electrons held in the core, so their moment and levels are left out. Its PAW file is pslibrary's, regenerated with an added f projector that was set by agreement with VASP.", "Holding 4f in the core leaves false steps in formation energy from one lanthanide to the next. The energy above the hull mostly cancels these steps. A frozen 4f shell overstates the lanthanides' contraction. In our r²SCAN tests against measured cells, insulators' volumes were typically 2% too large with Pr or Nd and 1 to 2% too small with Dy to Tm, against 0.5% too large with Y, La or Lu."], "values": {"formation_energy_eV_per_atom": -0.453, "energy_above_hull_meV_per_atom": 59, "band_gap_eV": 0.0, "states_at_fermi_level_per_eV_per_atom": 0.23, "unenhanced_sommerfeld_coefficient_mJ_per_K2_per_mol_of_atoms": 0.54, "density_g_per_cm3": 6.82, "volume_Å3_per_atom": 18.98, "magnetic_order_without_4f_moments": "none", "dimensions_of_bonding": 3, "is_polar": false, "nearest_neighbours_Å": {"Al–Ge": 2.5, "Ho–Ge": 3.03}, "neighbours": {"Ho": "8 Ge at 3.03 to 3.19 Å, 6 Al (2 at 3.19, 2 at 3.33 and 2 at 3.49 Å) and 1 Ho at 3.57 Å", "Al1": "6 Ge (4 at 2.54 and 2 at 2.75 Å) and 4 Ho at 3.49 Å", "Al2": "5 Ge (1 at 2.50, 2 at 2.57 and 2 at 2.84 Å), 2 Al at 3.00 Å and 4 Ho (2 at 3.19 and 2 at 3.33 Å)", "Ge1": "3 Al (1 at 2.50 and 2 at 2.54 Å), 2 Ge at 3.00 Å and 4 Ho (2 at 3.06 and 2 at 3.16 Å)", "Ge2": "5 Al (2 at 2.57, 1 at 2.75 and 2 at 2.84 Å) and 4 Ho (1 at 3.03, 1 at 3.09 and 2 at 3.19 Å)"}, "lowest_mixture_of_other_formulas": [{"formula": "HoAl2Ge2", "space_group": "P-3m1", "share_of_atoms": 0.694, "formation_energy_eV_per_atom": -0.477, "structure_is_from": "the Materials Project"}, {"formula": "Ho3Al2Ge4", "space_group": "C2/m", "share_of_atoms": 0.25, "formation_energy_eV_per_atom": -0.725, "structure_is_from": "Alexandria"}, {"formula": "Ge", "share_of_atoms": 0.056}], "energy_above_that_mixture_meV_per_atom": 59}, "structure": {"cell": {"a": 6.004, "b": 14.591, "c": 7.801}, "sites": [["Ho", "8f", 0, 0.1144, 0.4191], ["Al", "4a", 0, 0, 0], ["Al", "8e", 0.25, 0.2845, 0.25], ["Ge", "8e", 0.25, 0.4559, 0.25], ["Ge", "8f", 0, 0.1865, 0.0547]], "relaxed_in": "r²SCAN", "before_relaxation": {"source": "a calculated one from the Materials Project", "space_group": "Cmce", "cell": {"a": 6.017, "b": 14.835, "c": 7.882}, "sites": [["Ho", "8f", 0, 0.1135, 0.4176], ["Al", "4a", 0, 0, 0], ["Al", "8e", 0.25, 0.2821, 0.25], ["Ge", "8e", 0.25, 0.4529, 0.25], ["Ge", "8f", 0, 0.1844, 0.0506]]}}, "notes_on_the_results": {"notes": ["The relaxed crystal is itself among the listed phases, one from the Materials Project, and the Materials Project or the COD lists a sample in its space group.", "No moments survive from a start with parallel spins.", "Its electrons could fill whole bands, but these overlap the next by at least 1.75 eV."]}, "run_times": {"relaxation_and_ground_state": ["The learned potential PET-OMat, first guess at the structure, which DFT may not use (18 atoms): 12 s on 4 vCPUs (AMD EPYC).", "Our DFT code, r²SCAN single point, 2 runs (18 atoms): 15 s (96 k-points, light settings) and 25 s (36 k-points, spin-polarised) on 4 vCPUs (AMD EPYC).", "Our DFT code, r²SCAN single point, 2 runs (18 atoms): 11 s (96 k-points, spin-polarised, light settings) and 16 s (300 k-points) on 16 vCPUs (AMD EPYC).", "Our DFT code, r²SCAN relaxation (18 atoms, 120 k-points, 8 steps): 22 s on 16 vCPUs (AMD EPYC).", "Our DFT code, r²SCAN single point with band energies (18 atoms, 160 k-points, bands at 136 k-points): 20 s on 16 vCPUs (AMD EPYC).", "Together these used 22 vCPU-minutes."]}}